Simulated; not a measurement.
{"formula": "NiCuSn2", "space_group": "P2_1/m", "property": "electric field gradients and quadrupole couplings", "method": {"name": "r²SCAN", "program": "our DFT code", "known_error": "In our tests on 74 crystals, 83 quadrupole couplings of various elements lay typically 10% from the measured ones, and within 25% four times in five, though small ones can be far off."}, "notes": ["The gradients are for atoms at rest. Vzz is the tensor's principal value of largest size. A coupling is the size of eQVzz/h, for the isotope's tabulated quadrupole moment Q (Stone, IAEA, INDC(NDS)-0833, 2021). A site's number counts its element's sites in the structure's order.", "Spin–orbit coupling is left out, which can move the gradients at and beside Sn. In our tests it moved some heavy elements' by next to nothing, and Bi's in Bi₂Se₃ by over half.", "The gradient at Ni is less sure than the known error says. In our repeats of gradients over 0.3 × 10²¹ V/m² that passed our other checks, our DFT code's and VASP's sizes differed by over a quarter at 17 of 48 sites of Ni and 12 of 44 of Ir, against 4% of all others.", "The remaining notes are on the crystal's structure and ground state.", "r²SCAN puts grey tin, the reference for Sn, about 0.1 eV per atom too far below white tin, the metal (against the real difference in Mehl et al., arXiv:2010.07168). So a metal's formation energy can be about 0.1 eV too high for each Sn atom, as our fit to measured intermetallics also finds, with a wide scatter. That changes its energy above the hull only where elemental Sn is a competing phase."], "caution": "Some of these results are doubtful; see the notes after them.", "structure": {"cell": {"a": 5.087, "b": 4.014, "c": 7.147, "beta": 110.87}, "sites": [["Ni", "2e", 0.1437, 0.25, 0.2928], ["Cu", "2e", 0.1726, 0.25, 0.7843], ["Sn", "2e", 0.7045, 0.25, 0.4341], ["Sn", "2e", 0.7338, 0.25, 0.9242]], "relaxed_in": "r²SCAN", "starting_structure": "a calculated one from the Alexandria database"}, "values": {"sites": {"Ni": {"Vzz_1e21_V_per_m2": 2.11, "asymmetry": 0.86, "isotope": "61Ni", "quadrupole_coupling_size_MHz": 8.26, "highest_NQR_line_MHz": 4.61}, "Cu": {"Vzz_1e21_V_per_m2": 3.97, "asymmetry": 0.5, "Vzz_axis": "along c", "isotope": "63Cu", "quadrupole_coupling_size_MHz": 21.1, "highest_NQR_line_MHz": 11.0}, "Sn1": {"Vzz_1e21_V_per_m2": 3.33, "asymmetry": 0.32}, "Sn2": {"Vzz_1e21_V_per_m2": -3.18, "asymmetry": 0.03}}}, "ground_state": {"method": "r²SCAN", "program": "our DFT code", "energy_above_hull_meV_per_atom": 106, "magnetic_order": "none"}, "notes_on_the_results": {"notes": ["By Löwdin's projections, Cu's d orbitals hold 9.73 electrons, and dxy + dx²−y² − (dxz + dyz)/2 − dz² is −0.01, with z along the axis of Vzz. These counts move charge from anions to cations, so they compare only between sites with like neighbours, and to about 0.03 electron. A positive imbalance makes Vzz more positive, but uneven p orbitals, which aren't counted, often outweigh it.", "At Ni, Sn1 and Sn2, a coarser mesh of k-points may change the gradient by up to a quarter, or by 0.04 × 10²¹ V/m² where it is small.", "Where the asymmetry is near 1, Vzz's sign and axis say little.", "The remaining notes are on the crystal's structure and ground state.", "Another structure of this formula, one built by analogy with a form of NiAuSn₂, in space group P-3m1, lies 95 meV per atom below the crystal."]}, "run_times": {"this_property": ["Our DFT code, r²SCAN single point with electric field gradients, 2 runs (8 atoms): 45 s (1,350 k-points) and 63 s (2,808 k-points) on 16 vCPUs (Intel Xeon).", "Our DFT code, r²SCAN single point (8 atoms, 648 k-points): 26 s on 16 vCPUs (Intel Xeon).", "Together these used 36 vCPU-minutes."]}}